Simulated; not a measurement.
{"film": "amorphous In–Ga oxide (In:Ga = 1:1)", "defect": "one H in an oxygen vacancy", "method": "Plane-wave PAW DFT in VASP 6.6.1, with the potentials In_d, Ga_d_GW, Zn, O and H, at 450 eV, in a periodic amorphous cell of about 72 metal atoms, made self-consistent at the one k-point (¼, ¼, ¼). Each run begins with a rough one in PBEsol, which in a charged cell gives a BRMIX warning, as it starts from neutral atoms. Every run is a single point at a structure that r²SCAN relaxed in our DFT code, in a cell that a learned potential had quenched. A defect's structure is a minimum from a search about one site. It needn't be the lowest there, nor its charge the stable one. The cell has one defect for about 100 O, and a uniform background cancels any charge. Its O are matched to the perfect film's by the least movement, which also names any vacant site, and a distance from the defect is from the nearest of that site and its H. r²SCAN and LAK are meta-GGAs, and HSE06 is a screened hybrid. A quadrupole coupling, as NMR sees it, is C_Q = eQV_zz/h, where V_zz is the largest principal value in size of the electric field gradient at the nucleus, with the atoms at rest and no spin. η is that tensor's asymmetry, from 0 to 1, and near 1 the sign of C_Q means little. Q is 2.85783 for ²H, −25.58 for ¹⁷O, 772 for ¹¹⁵In, 107 for ⁷¹Ga and 122 for ⁶⁷Zn, in mb (Pyykkö, Mol. Phys. 116, 1328, 2018), the last good to 8%. The cores are frozen, so their polarisation is left out. The atoms described are any H, any hydroxyl's O, the nearest metal to any H on metal and, where electrons are trapped, the nearby metal or pair of metals whose spheres gain most s electrons in r²SCAN. Beside an H, those must also match the metals that hold the electrons in our DFT code. If that leaves no O or no metal, the most changed one is added, which is that within 4 Å whose 1s level the defect moves most, up or down. In, Ga and Zn count as bonded to O within 2.65, 2.35 and 2.5 Å, and to H within 2.45, 2.2 and 2.25, and H to O within 1.3.", "film's_making": "The film is modelled by 8 cubic, periodic and stoichiometric cells of 180 atoms, with no surface and no hydrogen of their own. A learned potential cooled each from a melt, at 10 K/ps from 1,900 to 700 K, at no pressure. r²SCAN relaxed the cells to zero pressure, though a cube keeps a shear stress of about 1 GPa, and aged them: it put a vacancy (neutral, and +2) or a proton at each O, or a hydride beside each metal atom, relaxed, undid that and relaxed again, and kept any form that was over 0.04 eV lower with no O–O or metal–metal bond. A wider search can still find lower ones. A sputtered or ALD film isn't made so, and its structure may differ.", "known_errors": "Against PySCF's r²SCAN with all electrons in 11 small molecules, the gradients at In, Ga and Zn were on average 10 to 12% too small with the usual potentials, and 2 to 4% with semicore ones, which free the next s and p shells. With either they were about 4% too small at O, and 3% too large at H. In four cells of amorphous InGaZnO₄, semicore potentials raised In's by 10%, Ga's by 9% and Zn's by 4%. No value here is corrected for that. In five defects' cells with the usual potentials, a cutoff of 600 eV or four k-points moved an element's in r²SCAN by under 1% on average. No larger cell was tried, and no second code has repeated a film.", "lab_check": "Against seven measured couplings of Zn, Ga and O in crystalline oxides and hydroxides, r²SCAN's median miss was 20%, which misses our bar of 15%, LAK's 20% and HSE06's 18%. r²SCAN's were 20 to 26% too small at three Ga, 43% at the one Zn, and up to 17% too large at three O. With semicore potentials, which we tried afterwards, its median miss was 18%. We found none at In or H, or in a film.", "series": "Quadrupole couplings: single H atoms in oxygen vacancies in amorphous In–Ga oxide (In:Ga = 1:1)", "cell": {"name": "cell 2, site 170", "atoms_with_no_defect": "In36 Ga36 O108", "side_Å": 13.21, "film's_density_g/cm³": 6.02}, "charge": "+1", "hydrogen_is": "H on metal", "metals_about_the_vacant_site_in_the_perfect_film": "In2Ga", "atoms_within_4_Å_of_the_defect_or_described_below,_by_their_numbers_in_this_cell,_xyz_in_Å": "the vacant site: -0.21 0.22 -0.05; H 179: 0.00 0.00 0.00; Ga 70: -0.37 -0.68 1.40; In 11: 1.72 0.54 -0.73; O 89: 0.37 1.82 -1.79; O 149: -1.56 0.38 2.22; O 134: -2.92 -0.16 -0.10; O 116: 2.42 -1.27 0.25; In 30: -2.38 1.67 0.84; O 146: -1.23 -2.28 1.09; O 107: 1.03 -0.59 2.61; O 140: -0.85 2.97 0.57; Ga 45: 0.60 -1.66 -2.54; Ga 66: -0.91 1.11 -2.95; O 78: -0.94 -0.71 -2.95; O 81: 0.31 -2.97 -1.31; O 106: 2.09 -0.62 -2.44; Ga 36: -3.04 -1.79 0.71; O 117: -2.60 1.70 -2.26; Ga 40: 2.38 -1.79 2.03; O 173: 3.14 1.81 0.01; In 5: -0.25 3.76 -1.28; Ga 58: 0.78 0.86 3.81", "nuclei": [{"nucleus": "²H of atom 179", "is": "an H on metal", "neighbours_(and_how_many_O_each_metal_has)": "Ga at 1.60 Å (3 O), In at 1.94 Å (4 O); nearest O at 2.58 and 2.74 Å", "C_Q_MHz": {"r²SCAN": 0.082, "LAK": 0.086, "HSE06": 0.084}, "η": {"r²SCAN": 0.22, "LAK": 0.22, "HSE06": 0.22}}, {"nucleus": "¹⁷O of atom 134", "is": "the most changed O within 4 Å", "neighbours_(and_how_many_O_each_metal_has)": "Ga at 1.83 Å (4 O), In at 2.11 Å (6 O), In at 2.12 Å (5 O)", "from_the_defect_Å": 2.74, "in_the_perfect_film": "Ga at 1.85 Å (5 O), In at 2.07 Å (5 O), In at 2.09 Å (6 O)", "moved_from_there_Å": 0.48, "in_the_perfect_film_in_r²SCAN": {"C_Q_MHz": -4.58, "η": 0.93}, "C_Q_MHz": {"r²SCAN": -5.14, "LAK": -4.91, "HSE06": -5.29}, "η": {"r²SCAN": 0.93, "LAK": 0.87, "HSE06": 0.96}}, {"nucleus": "⁷¹Ga of atom 70", "is": "the nearest metal to an H on metal", "neighbours": "O at 1.79, 1.84 and 1.85 Å; H at 1.60 Å; nearest metal Ga at 2.98 Å", "from_the_defect_Å": 1.6, "in_the_perfect_film": "O at 1.81, 1.85, 1.85 and 1.86 Å; nearest metal Ga at 2.85 Å", "moved_from_there_Å": 0.16, "in_the_perfect_film_in_r²SCAN": {"C_Q_MHz": 11.2, "η": 0.23}, "C_Q_MHz": {"r²SCAN": 7.0, "LAK": 7.0, "HSE06": 7.4}, "η": {"r²SCAN": 0.5, "LAK": 0.52, "HSE06": 0.51}}], "other_atoms_within_4_Å": {"columns": "the atom (and its neighbours), its distance from the defect in Å, C_Q in MHz in the perfect film in r²SCAN, the same here in r²SCAN, LAK and HSE06, and η here in r²SCAN", "rows": ["In 11 (4 O and 1 H, was 5 O) 1.94 -144 176 173 187 0.35", "O 89 (In2Ga) 2.43 5.48 6.28 5.86 6.51 0.26", "O 149 (In2Ga, was In2Ga2) 2.65 -2.04 4.29 3.98 4.52 0.75", "O 116 (In2Ga) 2.74 4.81 4.93 4.62 5.16 0.61", "In 30 (5 O, was 6 O) 2.76 -349 326 322 340 0.39", "O 146 (InGa2, was In2Ga2) 2.81 4.36 4.92 4.60 5.12 0.11", "O 107 (Ga3) 2.87 5.94 5.36 4.96 5.61 0.51", "O 140 (In2Ga) 2.89 5.91 5.36 4.91 5.65 0.05", "Ga 45 (4 O) 3.10 21.4 16.2 16.2 16.9 0.51", "Ga 66 (4 O) 3.11 18.0 12.2 12.3 12.8 0.78", "O 78 (InGa2) 3.13 4.93 4.41 4.07 4.60 0.31", "O 81 (In2Ga) 3.26 5.23 5.13 4.83 5.30 0.41", "O 106 (In2Ga) 3.27 4.89 5.32 4.96 5.56 0.38", "Ga 36 (4 O, was 5 O) 3.56 -23.3 -17.9 -17.9 -18.8 0.42", "O 117 (InGa2) 3.58 4.17 4.47 4.08 4.74 0.10", "Ga 40 (4 O) 3.60 -19.5 -19.5 -19.5 -20.5 0.79", "O 173 (In2Ga) 3.63 5.77 5.86 5.42 6.13 0.53", "In 5 (5 O) 3.75 185 -164 -160 -173 0.67", "Ga 58 (4 O) 3.98 12.4 -9.3 -9.4 -9.7 0.38"]}, "run_times": ["r²SCAN ground state, with core levels and field gradients, in VASP, 2 runs (180 atoms): 407 to 738 s each on 16 vCPUs (AMD EPYC, Intel Xeon).", "LAK ground state, with core levels and field gradients, in VASP (180 atoms): 885 s on 16 vCPUs (AMD EPYC).", "HSE06 ground state, with core levels and field gradients, in VASP (180 atoms): 3,862 s on 16 vCPUs (AMD EPYC)."]}